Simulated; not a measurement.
{"formula": "SrPt4P6", "space_group": "C2/c", "property": "orbital make-up of the electronic states", "method": {"name": "r²SCAN, with Löwdin's projections of the states", "program": "our DFT code", "known_error": "In our tests on 61 crystals, our DFT code and VASP agreed within 0.05 eV on a centre and 1 point on a share nine times in ten, but another choice of orbitals often changes a share by 10 to 60% of itself, and typically moves a centre by 0.1 eV, or by 0.3 for an early metal's d and 0.7 for a metal's p."}, "notes": ["Our DFT code projects the states on free atoms' orbitals, made orthogonal by Löwdin's method, and our own script averages over energy, so counts and shares are approximate.", "A shell's centre is the mean energy of the middle 80% of its filled states, over all its element's atoms, and its marks are the means around their 10% and 90% points. Its count includes its share of the bonds, so a formally empty shell has one too.", "Energies are from the valence-band top, and states are counted down to −12 eV, or −17 for P 3p. A shell may have gaps between its marks, so its centre is a mean and needn't be a level. Weight in a distant band can pull a mark far out, and the centre too.", "The shares of the highest filled and the lowest empty state are means over any states that are degenerate with them. Those within 0.3 eV can differ, since a flatter band nearby can outweigh that state.", "The empty d shell of Sr is projected on for the shares, and not for the counts.", "The d shell of Sr is wide enough to take in part of the neighbours' states, so its weight in the filled states can be too high.", "These states are calculated without spin–orbit coupling, which would split Pt 5d."], "caution": "Some of these results are doubtful; see the notes after them.", "structure": {"cell": {"a": 8.299, "b": 8.016, "c": 11.497, "beta": 90.66}, "sites": [["Sr", "4e", 0, 0.0994, 0.25], ["Pt", "4a", 0, 0, 0], ["Pt", "4b", 0, 0.5, 0], ["Pt", "8f", 0.2148, 0.2076, 0.7502], ["P", "8f", 0.1094, 0.4794, 0.6947], ["P", "8f", 0.1376, 0.2461, 0.9488], ["P", "8f", 0.2493, 0.365, 0.447]], "relaxed_in": "r²SCAN", "starting_structure": "a calculated one from the Materials Project"}, "values": {"filled_shells": {"Pt 5d": {"electrons_per_atom": 8.8, "centre_eV": -3.81, "lower_mark_eV": -6.2, "upper_mark_eV": -2.2}, "P 3p": {"electrons_per_atom": 3.6, "centre_eV": -4.02, "lower_mark_eV": -7.8, "upper_mark_eV": -0.9}}, "shares_within_0.3_eV_of_the_valence_band_top_percent": {"P 3p": 76, "Pt 5d": 12, "Sr 4d": 1, "the rest": 10}, "shares_within_0.3_eV_of_the_conduction_band_bottom_percent": {"P 3p": 27, "Pt 5d": 22, "Sr 4d": 6, "the rest": 45}, "shares_of_the_highest_filled_state_percent": {"P 3p": 71, "Pt 5d": 15, "Sr 4d": 1, "the rest": 13}, "shares_of_the_lowest_empty_state_percent": {"P 3p": 25, "Pt 5d": 24, "Sr 4d": 5, "the rest": 46}}, "ground_state": {"method": "r²SCAN", "program": "our DFT code", "energy_above_hull_meV_per_atom": 0, "magnetic_order": "none"}, "notes_on_the_results": {"notes": ["The rest of the states lies in shells that aren't named, such as most elements' outer s, or in no orbital, as between the atoms. At the conduction-band bottom it is so large that the named shells are a poor description. Most metals' empty p shells aren't projected on, so their neighbours' counts and shares take in part of that weight.", "The remaining notes are on the crystal's structure and ground state.", "At its size, the gap in r²SCAN is typically 20 to 40% too narrow, by our tests, and can be under half the real one."]}, "run_times": {"this_property": ["Our DFT code, r²SCAN single point with density of states, 2 runs (22 atoms, 75 k-points, 500-point k-mesh for the density of states): 41 to 45 s each on 16 vCPUs (AMD EPYC).", "Of these, the runs added for the analysis of the shells (methods run: r²SCAN) used 11 vCPU-minutes.", "Of these, the runs added for the analysis of the band edges (methods run: r²SCAN) used 12 vCPU-minutes.", "A calculation may also rest on runs that weren't added for it."]}}